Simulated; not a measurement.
{"formula": "FePd8Au3", "space_group": "P-1", "property": "Bader charges", "method": {"name": "r²SCAN, with Bader's analysis of the density", "program": "our DFT code", "known_error": "In our tests on over 100 crystals, our DFT code's and VASP's mean charges of an element differed by 0.01 e in the median, and by about 0.3 e at most, in perchlorates, where our DFT code's match a calculation with all the electrons."}, "notes": ["Sites are numbered by element in the order of the structure's list, and are given only where an element's atoms differ by 0.05 e or more.", "A Bader charge is not an oxidation state: in a salt it's usually smaller, and in an alloy it also counts how the atoms share the space.", "Our own script averages the atoms' charges, and gives any maximum of the density on a bond between two like atoms of a non-metal or metalloid to those atoms.", "Electrons between the atoms, as in an electride, count as an atom's unless the density has a maximum there.", "The values leave out spin–orbit coupling.", "The remaining notes are on the crystal's structure and ground state.", "r²SCAN puts the magnetic metals Cr, Fe and Co too low in energy beside many of their compounds, so one that has been made can seem unstable, most of all where that element is among its competing phases.", "r²SCAN can give a metal moments that are too large, or that the real one lacks, and can choose the wrong order."], "values": {"mean_charges_e": {"Fe": 0.91, "Pd": -0.05, "Au": -0.18}, "charges_of_unlike_sites_e": {"Pd1": -0.04, "Pd2": -0.1, "Pd3": -0.08, "Pd4": 0.04, "Au1": -0.14, "Au2": -0.2}, "mean_basin_volumes_Å3": {"Fe": 10.9, "Pd": 15.3, "Au": 17.2}}, "structure": {"cell": {"a": 4.824, "b": 4.837, "c": 8.362, "alpha": 90, "beta": 106.43, "gamma": 99}, "sites": [["Fe", "1a", 0, 0, 0], ["Pd", "2i", 0.0043, 0.0012, 0.6754], ["Pd", "2i", 0.0042, 0.4962, 0.8397], ["Pd", "2i", 0.4958, 0.7556, 0.0808], ["Pd", "2i", 0.4993, 0.7529, 0.4155], ["Au", "1g", 0, 0.5, 0.5], ["Au", "2i", 0.4909, 0.2503, 0.2457]], "relaxed_in": "r²SCAN", "starting_structure": "a calculated one from the Alexandria database"}, "ground_state": {"method": "r²SCAN", "program": "our DFT code", "energy_above_hull_meV_per_atom": 21, "magnetic_order": "ferromagnetic"}, "run_times": {"this_property": ["Our DFT code, r²SCAN single point with Bader charges (12 atoms, 560 k-points, spin-polarised): 2.1 min on 16 vCPUs (AMD EPYC)."]}}